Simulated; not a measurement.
{"formula": "SrLa4Se5", "space_group": "C2/m", "property": "relaxed structure and formation energy", "method": {"name": "r²SCAN+rVV10", "program": "dft"}, "notes": ["A learned potential took the relaxation's first steps, and DFT finished it. No distortion of lower symmetry was looked for, except any that an order of spins or orbitals brings, so the crystal may be unstable against one.", "The hull is built from a list of measured and predicted phases of these elements, in the same method. Most of those were relaxed by a learned potential and then loosely by DFT, which in a few left the potential's cell as it was.", "The states at the Fermi level are averaged over about 0.1 eV.", "A label such as La1 counts that element's sites, in the structure's order.", "The formation energy is relative to fcc Sr (ferromagnetic in r²SCAN+rVV10, unlike the real metal; the moments lower that metal by about 8 meV per Sr atom), double hcp La and trigonal Se."], "values": {"formation_energy_eV_per_atom": -2.275, "energy_above_hull_meV_per_atom": 22, "cohesive_energy_eV_per_atom": 5.51, "band_gap_eV": 0.0, "states_at_fermi_level_per_eV_per_atom": 0.5, "unenhanced_sommerfeld_coefficient_mJ_per_K2_per_mol_of_atoms": 1.18, "density_g_per_cm3": 6.06, "volume_Å3_per_atom": 28.44, "magnetic_order": "none", "dimensions_of_bonding": 3, "is_polar": false, "nearest_neighbours_Å": {"La–Se": 2.99, "Sr–Se": 3.04}, "neighbours": {"Sr": "6 Se (2 at 3.04 and 4 at 3.07 Å) [SrSe₆ octahedron]", "La1": "6 Se at 2.99 to 3.09 Å [LaSe₆ octahedron]", "La2": "6 Se (2 at 3.02, 3 at 3.06 and 1 at 3.10 Å) [LaSe₆ octahedron]", "Se1": "6 La (2 at 2.99 and 4 at 3.02 Å)", "Se2": "1 Sr at 3.04 Å and 5 La (2 at 3.05 and 3 at 3.06 Å)", "Se3": "4 La (2 at 3.06, 1 at 3.09 and 1 at 3.10 Å) and 2 Sr at 3.07 Å"}, "lowest_mixture_of_other_formulas": [{"formula": "LaSe", "space_group": "Fm-3m", "share_of_atoms": 0.8, "formation_energy_eV_per_atom": -2.274, "structure_is_from": "the Materials Project"}, {"formula": "SrSe", "space_group": "Fm-3m", "share_of_atoms": 0.2, "formation_energy_eV_per_atom": -2.388, "structure_is_from": "the Materials Project"}], "energy_above_that_mixture_meV_per_atom": 22}, "structure": {"cell": {"a": 14.327, "b": 4.311, "c": 10.581, "beta": 119.48}, "sites": [["Sr", "2a", 0, 0, 0], ["La", "4i", 0.1973, 0, 0.7923], ["La", "4i", 0.4013, 0, 0.5968], ["Se", "2c", 0, 0, 0.5], ["Se", "4i", 0.1979, 0, 0.3], ["Se", "4i", 0.3971, 0, 0.098]], "relaxed_in": "r²SCAN+rVV10", "before_relaxation": {"source": "a guess, made by putting other elements into a known structure and scaling its cell", "space_group": "C2/m", "cell": {"a": 14.393, "b": 4.339, "c": 10.628, "beta": 119.49}, "sites": [["Sr", "2a", 0, 0, 0], ["La", "4i", 0.2002, 0, 0.7987], ["La", "4i", 0.4004, 0, 0.5999], ["Se", "2c", 0, 0, 0.5], ["Se", "4i", 0.2013, 0, 0.3029], ["Se", "4i", 0.398, 0, 0.1017]]}}, "notes_on_the_results": {"notes": ["Through its 6 Se, Sr shares edges with 2 Sr and 10 La, and corners with 6 La. Through its 6 Se, La1 shares edges with 3 Sr and 9 La, and corners with 2 Sr and 4 La (La–Se–La 178 to 180°). Through its 6 Se, La2 shares edges with 2 Sr and 10 La, and corners with 1 Sr and 5 La (La–Se–La 178 to 180°).", "Another structure of this formula, one from Alexandria in space group I4/mmm, lies 7 meV per atom below the crystal. That structure has a formation energy of −2.281 eV per atom and 28.5 Å³ per atom, and is listed with 10 atoms in its primitive cell. On its own mesh of k-points, that structure's gap is zero in r²SCAN+rVV10.", "No lower state came from starting with parallel or opposed spins."], "on_the_method": {"known_error": "On compounds with a large volume per atom in our tests, it missed measured formation enthalpies by 0.06 eV per atom and volumes by 1.7% on average. Its competing phases and elements may have used any of our builds. Put on one zero, their energies agreed within 0.13 meV per atom in nine of ten, but about one magnetic run in fifty ended in another state."}}, "run_times": {"relaxation_and_ground_state": ["The learned potential PET-MAD, first guess at the structure, which DFT may not use (10 atoms): 12 s on 4 vCPUs (AMD EPYC).", "r²SCAN+rVV10 single point, 2 runs (10 atoms): 15 s (36 k-points, spin-polarised) and 23 s (108 k-points, light settings) on 4 vCPUs.", "r²SCAN+rVV10 single point, 11 runs: from 5 s (10 atoms, 108 k-points, spin-polarised, light settings) to 23 s (20 atoms, 72 k-points, spin-polarised, light settings) on 16 vCPUs (AMD EPYC), summing to 1.7 min.", "r²SCAN+rVV10 relaxation (10 atoms, 144 k-points, 4 steps): 8 s on 16 vCPUs (AMD EPYC).", "r²SCAN+rVV10 single point with band energies (10 atoms, 180 k-points, bands at 232 k-points): 18 s on 16 vCPUs (AMD EPYC).", "Together these used 37 vCPU-minutes."]}}